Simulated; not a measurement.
{"formula": "UAu2Si2", "space_group": "P4/nmm", "property": "orbital make-up of the electronic states", "method": {"name": "r²SCAN, with Löwdin's projections of the states", "program": "our DFT code", "known_error": "In our tests on 61 crystals, our DFT code and VASP agreed within 0.05 eV on a centre and 1 point on a share nine times in ten, but another choice of orbitals often changes a share by 10 to 60% of itself, and typically moves a centre by 0.1 eV, or by 0.3 for an early metal's d and 0.7 for a metal's p."}, "notes": ["Our DFT code projects the states on free atoms' orbitals, made orthogonal by Löwdin's method, and our own script averages over energy, so counts and shares are approximate.", "A shell's centre is the mean energy of the middle 80% of its filled states, over all its element's atoms, and its marks are the means around their 10% and 90% points. Its count includes its share of the bonds, so a formally empty shell has one too.", "Energies are from the Fermi level, and states are counted down to −12 eV, or −17 for U 6d and Si 3p. A shell may have gaps between its marks, so its centre is a mean and needn't be a level. Weight in a distant band can pull a mark far out, and the centre too.", "In reality the 5f states of U are much changed by spin–orbit coupling and by correlation, which are left out, so their figures are only a rough guide.", "Densities of states are of both spins, and are converged to about 5%, except beside narrow peaks and in dips. Those at the Fermi level are averaged over about 0.1 eV, so beside a steep edge they take in its tail.", "The rest of the states lies in shells that aren't named, such as most elements' outer s, or in no orbital, as between the atoms. Most metals' empty p shells aren't projected on, so their neighbours' counts and shares take in part of that weight.", "The d shell of U is wide enough to take in part of the neighbours' states, so its weight in the filled states and at the Fermi level can be too high.", "These states are calculated without spin–orbit coupling, which would split Au 5d.", "The remaining notes are on the crystal's structure and ground state.", "A real form can lie above another if it is made at high pressure or temperature. DFT can also misrank two forms, as r²SCAN puts rutile above anatase, and hcp Co above bcc.", "A partly filled 5f shell has several states in r²SCAN, and a calculation can end in one that is up to 0.1 eV per atom above the lowest, with another gap and another ranking of the magnetic orders. In our tests, r²SCAN's volumes for metals with moments on uranium ran from 4% too small to 7% too large.", "DFT can miss strong correlation in the 5f bands of uranium, so the real states at the Fermi level may be quite different.", "r²SCAN can give a metal moments that are too large, or that the real one lacks, and can choose the wrong order."], "caution": "The crystal's structure or ground state is in some doubt; see the notes after the results.", "structure": {"origin_choice": 2, "cell": {"a": 4.429, "c": 9.698}, "sites": [["U", "2c", 0.25, 0.25, 0.2566], ["Au", "2a", 0.75, 0.25, 0], ["Au", "2c", 0.25, 0.25, 0.6195], ["Si", "2b", 0.75, 0.25, 0.5], ["Si", "2c", 0.25, 0.25, 0.8689]], "relaxed_in": "r²SCAN", "starting_structure": "a calculated one from the Materials Project"}, "values": {"filled_shells": {"U 6d": {"electrons_per_atom": 2.7, "centre_eV": -3.44, "lower_mark_eV": -9.1, "upper_mark_eV": -0.6}, "U 5f": {"electrons_per_atom": 3.1, "centre_eV": -0.85, "lower_mark_eV": -2.2, "upper_mark_eV": -0.3}, "Au 5d": {"electrons_per_atom": 9.5, "centre_eV": -6.15, "lower_mark_eV": -7.7, "upper_mark_eV": -4.0}, "Si 3p": {"electrons_per_atom": 2.9, "centre_eV": -4.17, "lower_mark_eV": -7.8, "upper_mark_eV": -1.0}}, "states_at_the_fermi_level_per_eV_per_atom": 0.44, "mean_states_per_eV_per_atom_in_ranges_from_the_fermi_level": {"−1.5 to 0 eV": 0.69, "−0.3 to 0 eV": 0.42, "0 to 0.3 eV": 0.41, "0 to 1.5 eV": 0.86}, "shares_at_the_fermi_level_percent": {"U 5f": 36, "Si 3p": 22, "U 6d": 20, "Au 5d": 9, "the rest": 14}, "states_at_the_fermi_level_per_eV_per_atom_of_its_element": {"U 6d": 0.44, "U 5f": 0.79, "Au 5d": 0.098, "Si 3p": 0.24}}, "ground_state": {"method": "r²SCAN", "program": "our DFT code", "energy_above_hull_meV_per_atom": 40, "magnetic_order": "antiferromagnetic"}, "notes_on_the_results": {"notes": ["Within 1.5 eV of the Fermi level the density of states, per eV and atom and averaged over about 0.1 eV, is highest (1.92) at +0.95 eV. It stays above half of that from +0.83 to +1.18 eV. Within 1.5 eV of the Fermi level it is lowest (0.32) at +0.35 eV.", "The remaining notes are on the crystal's structure and ground state.", "The crystal lies 40 meV per atom above another structure of this formula, one from the Materials Project in space group I4/mmm.", "The ground state's moments on uranium are the spins alone, without the orbital moments that spin–orbit coupling brings. The real moments on uranium, and their order, may be quite different, and in many such metals they vanish."]}, "run_times": {"this_property": ["Our DFT code, r²SCAN single point with density of states, 2 runs (20 atoms, 847-point k-mesh for the density of states, spin-polarised): 1.8 min (144 k-points) and 2.8 min (486 k-points) on 16 vCPUs (AMD EPYC)."]}}